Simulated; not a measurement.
{"title": "Mo dissolved in RuTi", "series": ["Guests in RuTi, on the Ru site", "Guests in RuTi, on the Ti site", "Mo in intermetallic compounds, on a host atom's site"], "method": "Plane-wave PAW DFT in our DFT code, in a neutral periodic cell of the ideal crystal, of fixed size, at 0 K, with no zero-point energy or spin–orbit coupling. The learned potential PET-OMat-S 1.0 proposed starting structures, and gives none of the values. r²SCAN relaxed them with quicker settings: a 2×2×2 k-mesh, a smearing of 0.2 eV, coarser grids, larger cores for a host's late metals, and plane waves that fade out around 390 eV. r²SCAN's energies are single points at those structures, on a 5×5×5 mesh (interpolated from a coarser one) with that cutoff at 450 eV and a search for lower electronic and magnetic states, and are extrapolated from a smearing of 0.1 eV to none. PBEsol, RPBE and optB86b-vdW gave single points on the coarse mesh, with spin only where r²SCAN has moments and with those structures stretched to each one's own lattice, and take r²SCAN's correction for the mesh.", "definitions": "A solution energy is that of putting one guest atom in the crystal, and is positive where that costs energy. The guest comes from body-centred cubic Mo. A removed host atom goes to a reservoir at either of two limits. Each is where the host meets that pure element (hexagonal close-packed Ru; hexagonal close-packed Ti) or, if that comes first, where the other element's vacancies cost nothing. Each method has its own limits, which are named as in r²SCAN. These are outer bounds, which ignore antisites, the host's other compounds and any that the guest would form. A relaxation volume is by how much the defect would swell a free crystal, from the cell's pressure. The strain energy is roughly what that swelling would take off the solution energy, and hasn't been taken off. A route's highest saddle includes the making of any vacancy, and so is its activation energy in equilibrium, along its easiest direction. Routes and sites that aren't listed aren't compared, and may be lower.", "known_errors": "These solution energies haven't been checked against measurements. In compounds, activation energies were on average 51% off the measured ones, and 9 of 10 were too high. That misses our mark for the values. In tests, a final mesh 1.6 times as dense moved 9 solution energies by 0.03 eV on average (0.9% of their size, and 0.06 eV at most). Cells of twice the size moved 15 solution energies by 0.05 eV on average (1.4% of their size, and 0.19 eV at most). VASP in our DFT code's place moved 9 solution energies by 0.01 eV on average (0.3% of their size, and 0.03 eV at most).", "doubts": ["Some of these results are doubtful; see the notes after them."], "host": {"name": "RuTi", "structure": "CsCl type", "space_group": "Pm-3m (221)", "r²SCAN lattice constants, Å": [3.066, 3.066, 3.066], "r²SCAN bulk modulus, GPa": 229, "supercell": "108 sites, at least 13.01 Å from their images", "formation energy, eV per atom": {"r²SCAN": -0.85, "PBEsol": -0.75, "RPBE": -0.74, "optB86b-vdW": -0.76}, "r²SCAN mean Bader charges, e": {"Ru": -1.45, "Ti": 1.45}, "r²SCAN chemical potentials, in eV from the pure elements'": {"Ru-rich": {"Ru": 0.0, "Ti": -1.7}, "Ti-rich": {"Ru": -1.7, "Ti": 0.0}}}, "sites": {"on the Ru site": {"solution energy, eV": {"against pure Ru": {"r²SCAN": 1.15, "PBEsol": 0.88, "RPBE": 0.94, "optB86b-vdW": 0.85}, "Ru-rich": {"r²SCAN": 1.15, "PBEsol": 0.88, "RPBE": 0.94, "optB86b-vdW": 0.85}, "Ti-rich": {"r²SCAN": -0.55, "PBEsol": -0.63, "RPBE": -0.54, "optB86b-vdW": -0.68}}, "agreement": "r²SCAN, PBEsol, RPBE and optB86b-vdW put its value against pure Ru from 0.85 to 1.15 eV, a spread of 26% of r²SCAN's value.", "in r²SCAN": {"guest's nearest atoms' distances, Å": {"Ti": [2.65, 2.65, 2.65, 2.65, 2.65, 2.65, 2.65, 2.65], "Ru": [3.09, 3.09, 3.09, 3.09, 3.09, 3.09]}, "guest's Bader charge, e": -0.85, "guest's Bader volume, Å³": 18.6, "guest's moment, μB": 0.0, "relaxation volume, Å³": 2.3, "those distances in the perfect crystal, Å": {"Ti": [2.66, 2.66, 2.66, 2.66, 2.66, 2.66, 2.66, 2.66], "Ru": [3.07, 3.07, 3.07, 3.07, 3.07, 3.07]}, "guest's distance from the site, Å": 0.0, "largest move of a host atom, Å": 0.03, "strain energy of the fixed cell, eV": 0.0, "atoms around the guest (x y z from it, Å)": "Ti -1.53 -1.53 1.53; Ti 1.53 -1.53 1.53; Ti -1.53 -1.53 -1.53; Ti -1.53 1.53 1.53; Ti -1.53 1.53 -1.53; Ti 1.53 -1.53 -1.53; Ti 1.53 1.53 -1.53; Ti 1.53 1.53 1.53; Ru 0.00 0.00 -3.09; Ru 0.00 0.00 3.09; Ru 0.00 -3.09 0.00; Ru -3.09 0.00 0.00; Ru 3.09 0.00 0.00; Ru 0.00 3.09 0.00"}}, "on the Ti site": {"solution energy, eV": {"against pure Ti": {"r²SCAN": 2.17, "PBEsol": 1.96, "RPBE": 1.91, "optB86b-vdW": 1.99}, "Ru-rich": {"r²SCAN": 0.48, "PBEsol": 0.45, "RPBE": 0.43, "optB86b-vdW": 0.46}, "Ti-rich": {"r²SCAN": 2.17, "PBEsol": 1.96, "RPBE": 1.91, "optB86b-vdW": 1.99}}, "agreement": "r²SCAN, PBEsol, RPBE and optB86b-vdW put its value against pure Ti from 1.91 to 2.17 eV, a spread of 12% of r²SCAN's value.", "in r²SCAN": {"guest's nearest atoms' distances, Å": {"Ru": [2.66, 2.66, 2.66, 2.66, 2.66, 2.66, 2.66, 2.66], "Ti": [3.07, 3.07, 3.07, 3.07, 3.07, 3.07]}, "guest's Bader charge, e": 0.57, "guest's Bader volume, Å³": 14.1, "guest's moment, μB": 0.0, "relaxation volume, Å³": 0.3, "those distances in the perfect crystal, Å": {"Ru": [2.66, 2.66, 2.66, 2.66, 2.66, 2.66, 2.66, 2.66], "Ti": [3.07, 3.07, 3.07, 3.07, 3.07, 3.07]}, "guest's distance from the site, Å": 0.0, "largest move of a host atom, Å": 0.01, "strain energy of the fixed cell, eV": 0.0, "atoms around the guest (x y z from it, Å)": "Ru -1.53 -1.53 -1.53; Ru -1.53 -1.53 1.53; Ru -1.53 1.53 1.53; Ru 1.53 -1.53 1.53; Ru 1.53 -1.53 -1.53; Ru 1.53 1.53 -1.53; Ru -1.53 1.54 -1.53; Ru 1.54 1.54 1.53; Ti 0.00 0.00 3.07; Ti -3.07 0.00 0.00; Ti 0.00 -3.07 0.00; Ti 0.00 0.00 -3.07; Ti 3.07 0.00 0.00; Ti 0.00 3.07 0.00"}}}, "compared": {"Ru-rich": {"lowest of these sites": {"r²SCAN": "Ti site", "PBEsol": "Ti site", "RPBE": "Ti site", "optB86b-vdW": "Ti site"}, "each route's highest saddle over the guest on its lowest site, eV": {"by Ru vacancies": {"r²SCAN": 7.86, "PBEsol": 7.42, "RPBE": 7.01, "optB86b-vdW": 7.24}, "by Ti vacancies": {"r²SCAN": 5.1, "PBEsol": 5.22, "RPBE": 4.66, "optB86b-vdW": 4.84}}, "lowest of these routes": {"r²SCAN": "by Ti vacancies", "PBEsol": "by Ti vacancies", "RPBE": "by Ti vacancies", "optB86b-vdW": "by Ti vacancies"}}, "Ti-rich": {"lowest of these sites": {"r²SCAN": "Ru site", "PBEsol": "Ru site", "RPBE": "Ru site", "optB86b-vdW": "Ru site"}, "each route's highest saddle over the guest on its lowest site, eV": {"by Ru vacancies": {"r²SCAN": 5.49, "PBEsol": 5.48, "RPBE": 5.03, "optB86b-vdW": 5.32}, "by Ti vacancies": {"r²SCAN": 9.51, "PBEsol": 9.31, "RPBE": 8.59, "optB86b-vdW": 9.04}}, "lowest of these routes": {"r²SCAN": "by Ru vacancies", "PBEsol": "by Ru vacancies", "RPBE": "by Ru vacancies", "optB86b-vdW": "by Ru vacancies"}}}, "notes_on_the_results": {"doubts": ["The route by Ru vacancies has doubts, which its own record lists."]}, "run_times": ["r²SCAN relaxation of the perfect supercell, in our DFT code (108 atoms): 68 s on 16 vCPUs (AMD EPYC).", "r²SCAN single points at the full cutoff, on the fine mesh with a search for lower electronic states, and on the coarse mesh, in our DFT code, 3 runs (108 atoms): 894 to 961 s each on 16 vCPUs (AMD EPYC).", "single points in PBEsol, RPBE, optB86b-vdW, in our DFT code, 3 runs (108 atoms): 217 to 558 s each on 8 vCPUs (AMD EPYC, Intel Xeon).", "relaxations of a reference crystal or molecule in each functional, in our DFT code, 8 runs (1 to 2 atoms): 5 to 13 s each on 8 vCPUs (AMD EPYC).", "a search for single sites' forms with the learned potential PET-OMat-S 1.0, which only proposes structures, 2 runs (108 atoms): 27 to 31 s each on 4 vCPUs (AMD EPYC).", "r²SCAN relaxations of one site, in our DFT code, 2 runs (108 atoms): 153 to 167 s each on 8 vCPUs (AMD EPYC)."]}